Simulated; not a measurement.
{"formula": "Ba5Ge2As", "space_group": "I4/mcm", "property": "magnetic moments under pressure", "method": {"name": "r²SCAN, from cells of slightly less and more volume with the shape and atoms relaxed, at 0 K", "program": "dft", "known_error": "In our tests of r²SCAN on three strongly magnetic metals, the net moment's fall with pressure was within 12% of the measured one in two of them, but three times too small in YFe₂, and in 29 crystals whose d ln m/d ln V was 1 or more, another meta-GGA found no magnetic order in half, and typically differed by a factor of two in the rest."}, "notes": ["The remaining notes are on the crystal's structure and ground state.", "r²SCAN can give a metal moments that are too large, or that the real one lacks, and can choose the wrong order."], "caution": "The crystal's structure or ground state is in some doubt; see the notes after the results.", "values": {"log_moment_slope_with_log_volume": -0.14, "hydrostatic_bulk_modulus_GPa": 27.9}, "structure": {"cell": {"a": 8.668, "c": 15.87}, "sites": [["Ba", "4c", 0, 0, 0], ["Ba", "16l", 0.176, 0.676, 0.1445], ["Ge", "8h", 0.3917, 0.8917, 0], ["As", "4a", 0, 0, 0.25]], "relaxed_in": "r²SCAN", "starting_structure": "a calculated one from the Alexandria database"}, "ground_state": {"method": "r²SCAN", "program": "dft", "energy_above_hull_meV_per_atom": 36, "magnetic_order": "ferromagnetic", "kind_of_order_is_decided_in_this_method": false}, "notes_on_the_results": {"notes": ["With 2% less and more volume (steps of 0.02 in ln V), and the shape and atoms relaxed, in the same magnetic order, the pressure changes by +0.58 and −0.54 GPa, which is a bulk modulus of 27.9 GPa. Each 1% of volume changes a by 0.25% and c by 0.50%.", "The integral of the spin density's size, which is 0.13 μB per atom, changes by +0.30% when squeezed and by −0.27% when stretched, so d ln m/d ln V is −0.14. The net moment doesn't change.", "The remaining notes are on the crystal's structure and ground state.", "The magnetic order is undecided, since a rougher run with opposed spins, which are slight within the atomic spheres, ended near or below parallel spins and wasn't followed up."]}, "run_times": {"this_property": ["r²SCAN relaxation in a fixed cell, 7 runs (16 atoms, 75 k-points, spin-polarised): from 20 s (1 step) to 56 s (3 steps) on 16 vCPUs (Intel Xeon), summing to 4.7 min."]}}